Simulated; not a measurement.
{"formula": "Tm2S3", "space_group": "Ia-3", "property": "relaxed structure and ground state", "method": {"name": "PBE+D3", "program": "our DFT code", "in_general": "The crystal is relaxed with density functional theory in our DFT code, a plane-wave PAW code, using PBE+D3, with spin. That is PBE, a GGA functional, with the D3(BJ) correction for dispersion forces. DFT starts from a learned potential's guess (PET-MAD or PET-OMat) where that lies near the starting structure, and from the starting structure too where the guess goes far. A few collinear magnetic orders are tried wherever a moment survives, and the relaxation keeps the starting symmetry unless such an order lowers it. All this is at 0 K, for perfectly ordered crystals, without zero-point energy, spin–orbit coupling or a Hubbard U.", "caveats": ["Tm's empty 4f level may really lie below the conduction band, and narrow the gap.", "Holding 4f in the core can leave false steps in formation energy against La and Lu, which keep it in the valence. We haven't measured them in PBE+D3. A frozen 4f shell overstates the lanthanides' contraction. In our r²SCAN tests against measured cells, insulators' volumes were typically 2% too large with Pr or Nd and 1 to 2% too small with Dy to Tm, against 0.5% too large with Y, La or Lu.", "Our PAW files hold the 4f electrons of Tm in the core, as those of a trivalent ion, so its 4f moments and levels are left out unless a method treats that shell by name."]}, "notes": ["Tm is calculated as trivalent, with its 4f electrons held in the core, so their moment and levels are left out. Its PAW file is pslibrary's, regenerated by Quantum ESPRESSO 7.5's atomic code with an added f projector that was set by agreement with VASP."], "structure": {"cell": {"a": 12.409}, "sites": [["Tm", "8a", 0, 0, 0], ["Tm", "24d", 0.2994, 0, 0.25], ["S", "48e", 0.0883, 0.1445, 0.6333]], "relaxed_in": "PBE+D3", "starting_structure": "a measured one from the Crystallography Open Database", "before_relaxation": {"space_group": "Ia-3", "cell": {"a": 12.489}, "sites": [["Tm", "8a", 0, 0, 0], ["Tm", "24d", 0.2978, 0, 0.25], ["S", "48e", 0.0891, 0.1438, 0.6334]]}}, "values": {"volume_Å3_per_atom": 23.89, "density_g_per_cm3": 6.04, "formation_energy_eV_per_atom": -2.156, "band_gap_eV": 2.2, "least_direct_gap_eV": 2.2, "magnetic_order_without_4f_moments": "none"}, "measured": ["Measured at an unlisted temperature: a = 12.489 Å (Zhurnal Neorganicheskoi Khimii 35, 869, 1990; COD 1537163). The relaxed volume is 1.9% smaller. In the measured cell, the relaxed fractional coordinates put every atom within 0.02 Å of its measured place."], "notes_on_the_results": {"notes": ["Relaxed Tm₂S₃: space group Ia-3, 40 atoms in the primitive cell, 23.89 Å³ per atom, 6.04 g/cm³", "Neighbours: Tm1 has 6 S at 2.67 Å [TmS₆ octahedron, angles 83 to 97°]. Tm2 has 6 S (2 at 2.68 and 4 at 2.69 Å). S has 4 Tm (1 at 2.67, 1 at 2.68 and 2 at 2.69 Å). The shortest Tm–Tm distance is 3.98 Å.", "Formation energy: −2.156 eV per atom, from hcp Tm (space group P6_3/mmc) and orthorhombic S₈ (space group Fddd).", "Holding 4f in the core can leave false steps in formation energy against La and Lu, which keep it in the valence. We haven't measured them in PBE+D3. A frozen 4f shell overstates the lanthanides' contraction. In our r²SCAN tests against measured cells, insulators' volumes were typically 2% too large with Pr or Nd and 1 to 2% too small with Dy to Tm, against 0.5% too large with Y, La or Lu. Tm's empty 4f level may really lie below the conduction band, and narrow the gap.", "Magnetism: no moments survive from a start with parallel spins. Tm's 4f moment is left out, since its 4f electrons are held in the core.", "Band gap (PBE+D3): 2.20 eV, direct, at Γ."]}, "run_times": {"this_calculation": ["The learned potential PET-OMat, first guess at the structure, which DFT may not use (40 atoms): 7 s on 4 vCPUs (Intel Xeon).", "Our DFT code, PBE+D3 single point, 2 runs (40 atoms): 17 s (4×4×4 k-mesh) and 36 s (3×3×3 k-mesh, spin-polarised) on 4 vCPUs (AMD EPYC).", "Our DFT code, PBE+D3 relaxation (40 atoms, 3×3×3 k-mesh, 4 steps): 25 s on 16 vCPUs (AMD EPYC).", "Our DFT code, PBE+D3 single point with band energies (40 atoms, 3×3×3 k-mesh, bands at 8 k-points): 9 s on 16 vCPUs (AMD EPYC).", "Our DFT code, PBE+D3 single point with band energies (40 atoms, 3×3×3 k-mesh, bands at 2 k-points): 15 s on 4 vCPUs (AMD EPYC).", "s-dftd3, D3 dispersion energies at several volumes (40 atoms): 1 s on 4 vCPUs (Intel Xeon).", "Together these used 14 vCPU-minutes."]}}